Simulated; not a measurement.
{"formula": "Zn2Si2AsP3", "space_group": "C2", "property": "point defect", "of": {"defect": "C on P's site", "site": ["P", "2b", 0, 0.7427, 0.5]}, "method": {"name": "r²SCAN supercell at one k-point, searched from several starting structures in PBEsol, corrected for its size, and set against HSE06's band edges", "program": "VASP 6.6.1, with our DFT code for the band edges and the permittivity, and pydefect 0.10.1 for the correction", "known_error": "Twenty-four acceptors' levels were 0.26 eV from measured ones on average, and mostly too deep; formation energies were 0.5 eV off for Schottky and Frenkel pairs, nearly all in halides, and a like calculation of neutral oxygen vacancies was 0.8 eV off."}, "notes": ["Only the nearest neighbours are listed, so longer bonds may be left out.", "The remaining notes are on the crystal's structure and ground state.", "The gap in r²SCAN is typically 20 to 30% too narrow, by our tests."], "caution": "Some of these results are doubtful; see the notes after them.", "values": {"host_band_gap_eV": 1.9, "stable_charges": [0, -1], "transition_levels": [{"charges": "0/-1", "above_valence_band_eV": 0.04, "below_conduction_band_eV": 1.86, "kind": "shallow acceptor"}], "formation_energy_with_fermi_level_at_valence_band_top_eV": {"0": 2.44, "-1": 2.47}, "formation_energy_with_fermi_level_in_mid_gap_eV": 1.52, "growth_for_these_energies": {"favours_the_defect": "most", "chemical_potentials_from_elements_at_0_K_eV": {"C": -0.15, "P": -0.48}, "in_equilibrium_with": ["solid ZnSiP₂ from the Materials Project", "solid Zn₃As₂ from the Materials Project", "solid ZnAs₂ from the Materials Project", "solid SiC from the Materials Project"]}}, "structure": {"cell": {"a": 11.867, "b": 5.424, "c": 5.443, "beta": 116.99}, "sites": [["Zn", "4c", 0.1287, 0, 0.8704], ["Si", "4c", 0.1269, 0.5136, 0.3824], ["As", "2a", 0, 0.2698, 0], ["P", "2b", 0, 0.7427, 0.5], ["P", "4c", 0.2499, 0.7595, 0.268]], "relaxed_in": "r²SCAN", "starting_structure": "a calculated one from the Materials Project"}, "ground_state": {"method": "r²SCAN", "program": "our DFT code", "energy_above_hull_meV_per_atom": 4, "magnetic_order": "none"}, "notes_on_the_results": {"notes": ["Charges from +1 to −1 were calculated, in a supercell of 48 atoms whose images lie 10.1 Å apart. There, at one k-point, VASP relaxed nine defect structures with PBEsol, and then, with r²SCAN, the best at each charge that the defect held. A relaxation stops, often at its first step in the second functional, once it is predicted to gain under 4 meV more in the first or 8 meV in the second, and that gain is counted. One that runs out of steps may have up to 50 meV left. The size correction (after Kumagai and Oba) uses a static permittivity of 11.5 to 11.6 by axis. Of two sites it is on the one that is lowest at a charge of −1, by 0.14 eV in PBEsol. Its other charges were started only there, and on another site its levels may differ.", "Aligned by the mean electrostatic potential, HSE06's valence-band top lies 0.30 eV below r²SCAN's, and its conduction-band bottom 0.10 eV above r²SCAN's, whose gap is 1.50 eV with the supercell's settings. Unless it is said below, a deep level stays put while those edges move, so its depth changes by that edge's shift.", "The level (0/−1) is shallow: no deeper state of its hole was found by a search that began in PBEsol, and a hydrogen-like model with a calculated band mass of 0.35 free-electron masses binds it by roughly 0.036 eV.", "At a charge of −1, it has 2 Si at 1.85 Å and 2 Zn at 2.08 Å, where P had 2 Si at 2.26 Å and 2 Zn at 2.36 Å.", "These energies put the crystal 4 meV per atom above its competing phases, which is within the functional's error, so the chemical potentials are those at which those phases coexist.", "With the Fermi level at the valence-band top, the formation energy is 4.27 eV at a charge of +1. By these runs that charge is never stable, and in a larger cell the defect may not keep it."]}, "run_times": {"this_property": ["Our DFT code, r²SCAN single point (8 atoms, 60 k-points): 5 s on 4 vCPUs (Intel Xeon).", "Our DFT code, HSE06 single point with band energies (8 atoms, 5×5×5 k-mesh, bands at 3 k-points): 59 s on 16 vCPUs (Intel Xeon).", "Our DFT code, r²SCAN single point with band energies (8 atoms, 128 k-points, bands at 4 k-points): 8 s on 4 vCPUs (Intel Xeon).", "Our DFT code, r²SCAN DFPT Γ-point phonons, permittivity and Born charges with their ground state (8 atoms, 128 k-points, 320-point k-mesh for the field's response in a reduced basis): 3.0 min on 16 vCPUs (Intel Xeon).", "pydefect, finite-size charge corrections, 8 runs: 2 to 3 s each on 4 vCPUs (AMD EPYC), summing to 17 s.", "Its runs, timed or not, include those on the perfect crystal, and any on an element, but not those behind its hull of competing phases."]}}